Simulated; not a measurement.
{"formula": "La4Co3RuSi4", "space_group": "P-4m2", "property": "relaxed structure and formation energy", "method": {"name": "r²SCAN", "program": "dft", "known_error": "On layered and molecular crystals in our tests, it missed measured formation enthalpies by 0.09 eV per atom on average, and without dispersion forces made volumes 4% too large. Its competing phases and elements may have used any of our builds. Put on one zero, their energies agreed within 0.13 meV per atom in nine of ten, but about one magnetic run in fifty ended in another state."}, "notes": ["A learned potential took the relaxation's first steps, and DFT finished it. No distortion of lower symmetry was looked for, except any that an order of spins or orbitals brings, so the crystal may be unstable against one.", "The hull is built from a list of measured and predicted phases of these elements, in the same method. Most of those were relaxed by a learned potential and then loosely by DFT, which in a few left the potential's cell as it was.", "In our tests the cohesive energies of 22 transition metals missed by 0.4 eV per atom on average, and a compound carries its elements' errors in proportion.", "The states at the Fermi level are averaged over about 0.1 eV.", "A label such as La1 counts that element's sites, in the structure's order.", "Our list of phases has no other structure of this formula, so none was compared.", "r²SCAN puts the magnetic metals Cr, Fe and Co too low in energy beside many of their compounds, so one that has been made can seem unstable, most of all where that element is among its competing phases. In our tests, the formation energies of CoSb, Co₂P, Zr₂Co, HfCo₂, FeGe, FeSi and Cr₃Si lay about 0.1 to 0.2 eV per atom above measured ones, but those of Pt's alloys with Cr or Fe (CrPt₃, FePt, FePt₃ and Fe₃Pt) lay about as far below.", "r²SCAN can give a metal moments that are too large, or that the real one lacks, and can choose the wrong order."], "caution": "Some of these results are doubtful; see the notes after them.", "structure": {"cell": {"a": 4.077, "c": 14.815}, "sites": [["La", "2g", 0, 0.5, 0.1511], ["La", "2g", 0, 0.5, 0.6561], ["Co", "1a", 0, 0, 0], ["Co", "1b", 0.5, 0.5, 0], ["Co", "1c", 0.5, 0.5, 0.5], ["Ru", "1d", 0, 0, 0.5], ["Si", "2g", 0, 0.5, 0.4189], ["Si", "2g", 0, 0.5, 0.9224]], "relaxed_in": "r²SCAN", "before_relaxation": {"source": "a calculated one, made by putting other elements into a structure from the Materials Project or the Crystallography Open Database and relaxing it with the learned potential PET-OMat", "space_group": "P-4m2", "cell": {"a": 4.078, "c": 14.766}, "sites": [["La", "2g", 0, 0.5, 0.1533], ["La", "2g", 0, 0.5, 0.6602], ["Co", "1a", 0, 0, 0], ["Co", "1b", 0.5, 0.5, 0], ["Co", "1c", 0.5, 0.5, 0.5], ["Ru", "1d", 0, 0, 0.5], ["Si", "2g", 0, 0.5, 0.4174], ["Si", "2g", 0, 0.5, 0.921]]}}, "values": {"formation_energy_eV_per_atom": -0.687, "energy_above_hull_meV_per_atom": 6, "cohesive_energy_eV_per_atom": 5.26, "band_gap_eV": 0.0, "states_at_fermi_level_per_eV_per_atom": 0.36, "unenhanced_sommerfeld_coefficient_mJ_per_K2_per_mol_of_atoms": 0.84, "density_g_per_cm3": 6.38, "volume_Å3_per_atom": 20.52, "magnetic_order": "antiferromagnetic", "kind_of_order_is_decided_in_this_method": false, "net_moment_μB_per_formula_unit": 0.0, "dimensions_of_bonding": 2, "is_polar": false, "nearest_neighbours_Å": {"Co–Si": 2.34, "Ru–Si": 2.37, "La–Co": 3.03}, "neighbours": {"La1": "4 Co at 3.03 Å and 4 Si at 3.08 Å [1 more Si at 3.39 Å]", "La2": "2 Co at 3.08 Å, 2 Ru at 3.08 Å and 6 Si (4 at 3.09, 1 at 3.51 and 1 at 3.95 Å)", "Co1 and Co2": "4 Si at 2.34 Å, 4 Co at 2.88 Å and 4 La at 3.03 Å", "Co3": "4 Si at 2.37 Å, 4 Ru at 2.88 Å and 4 La at 3.08 Å", "Ru": "4 Si at 2.37 Å, 4 Co at 2.88 Å and 4 La at 3.08 Å", "Si1": "2 Co at 2.37 Å, 2 Ru at 2.37 Å and 4 La at 3.09 Å [1 more La at 3.51 Å]", "Si2": "4 Co at 2.34 Å, 6 La (4 at 3.08, 1 at 3.39 and 1 at 3.95 Å) and 4 Si at 3.69 Å"}, "lowest_mixture_of_other_formulas": [{"formula": "LaCoSi", "space_group": "P4/nmm", "share_of_atoms": 0.75, "formation_energy_eV_per_atom": -0.642, "structure_is_from": "the Materials Project"}, {"formula": "LaRuSi", "space_group": "P4/nmm", "share_of_atoms": 0.25, "formation_energy_eV_per_atom": -0.846, "structure_is_from": "the Materials Project"}], "energy_above_that_mixture_meV_per_atom": 6}, "notes_on_the_results": {"notes": ["The strongest bonds, judged by their lengths, form layers, and the shortest contact between those is La–Si at 3.95 Å.", "The formation energy is relative to double hcp La, ferromagnetic fcc Co (lower in r²SCAN than its usual form), hcp Ru and diamond Si.", "The magnetic order is undecided, since the lowest states are too close to rank with confidence.", "In its magnetic order, a distortion strains the crystal by up to 0.4%, which is averaged out in the structure that is given."]}, "run_times": {"relaxation_and_ground_state": ["The learned potential PET-OMat, first guess at the structure, which DFT may not use (12 atoms): 8 s on 4 vCPUs (AMD EPYC).", "r²SCAN single point, 5 runs (12 atoms): from 20 s (196 k-points, light settings) to 50 s (256 k-points, spin-polarised, light settings) on 4 vCPUs (AMD EPYC), summing to 2.8 min.", "r²SCAN single point, 12 runs (spin-polarised): from 28 s (24 atoms, 98 k-points, light settings) to 2.3 min (48 atoms, 64 k-points, light settings) on 16 vCPUs (AMD EPYC), summing to 13 min.", "r²SCAN relaxation, 2 runs (spin-polarised): 35 s (12 atoms, 243 k-points, 6 steps) and 58 s (24 atoms, 100 k-points, 4 steps) on 16 vCPUs (AMD EPYC).", "r²SCAN single point (12 atoms, 196 k-points, spin-polarised, light settings): 1.8 min on 4 vCPUs (AMD EPYC).", "r²SCAN single point with band energies (24 atoms, 196 k-points, bands at 120 k-points, spin-polarised): 2.6 min on 16 vCPUs (AMD EPYC).", "Together these used 4.8 vCPU-hours."]}}